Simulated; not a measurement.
{"formula": "La2Mg4PtAu", "space_group": "Amm2", "property": "Mössbauer parameters", "of": {"nucleus": "197Au"}, "method": {"name": "r²SCAN", "program": "dft", "known_error": "Those of linear gold(I) were 11 to 38% too small, and those of square-planar gold(III) up to 1.9 mm/s off, most of all where the measured one is near zero."}, "notes": ["Spin–orbit coupling is left out, which can move the gradients at and beside Pt and Au. In our tests it moved some heavy elements' by next to nothing, and Bi's in Bi₂Se₃ by over half.", "The line was fitted to shifts from −1.47 to +2.45 mm/s, so one outside that range may be further off."], "values": {"sites": {"Au": {"isomer_shift_mm_per_s": null, "quadrupole_splitting_mm_per_s": 3.23, "Vzz_1e21_V_per_m2": 29.7, "asymmetry": 0.39, "Vzz_axis": "along c (towards a neighbouring La)"}}}, "structure": {"cell": {"a": 8.284, "b": 4.43, "c": 10.503}, "sites": [["La", "2a", 0, 0, 0], ["La", "2b", 0.5, 0, 0.1166], ["Mg", "4c", 0.19, 0, 0.7135], ["Mg", "4c", 0.2997, 0, 0.404], ["Pt", "2a", 0, 0, 0.2834], ["Au", "2b", 0.5, 0, 0.8284]], "relaxed_in": "r²SCAN", "starting_structure": "a calculated one from the Open Quantum Materials Database"}, "ground_state": {"method": "r²SCAN", "program": "dft", "energy_above_hull_meV_per_atom": 1, "magnetic_order": "none"}, "notes_on_the_results": {"notes": ["The parameters are for atoms at rest. Velocities are for the γ ray of 77.3 keV. The splitting has the sign of eQVzz, for the ground level's tabulated quadrupole moment Q of +547 mb (Stone, IAEA, INDC(NDS)-0833, 2021).", "At Au the isomer shift comes out as +6.49 mm/s.", "By Löwdin's projections in the DFT code, Au's d orbitals hold 9.69 electrons, and dxy + dx²−y² − (dxz + dyz)/2 − dz² is +0.04, with z along the axis of Vzz. These counts move charge from anions to cations, so they compare only between sites with like neighbours, and to about 0.03 electron. A positive imbalance makes Vzz more positive, but uneven p orbitals, which aren't counted, often outweigh it.", "The isomer shift is against a source in Pt, from the density at the nucleus by a straight line that is fitted to the measured shifts of 12 sites. It misses those by nearly a fifth of their range, so the shift isn't given as a value."]}, "run_times": {"this_property": ["r²SCAN single point with electric field gradients (8 atoms, 2,000 k-points): 1.8 min on 4 vCPUs (Intel Xeon).", "r²SCAN single point with electric field gradients on a coarser k-mesh as a check (8 atoms, 1,024 k-points): 1.8 min on 4 vCPUs (Intel Xeon).", "r²SCAN single point (8 atoms, 480 k-points): 45 s on 4 vCPUs (AMD EPYC).", "Together these used 17 vCPU-minutes."]}}